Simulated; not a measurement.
{"property": "core-level binding energies and their shifts (XPS)", "surface": "α-cristobalite SiO₂(101) with 4.9 single silanols per nm²", "species": "N (nitrogen atom), after a reaction on the surface. It has become NH (with H from the slab, bonded to the surface's O). Within the slab 1 O–H bond opened.", "structure_from": "r²SCAN+rVV10 in our DFT code relaxed it, after a search with a learned potential. That search was for the whole adsorbate and met this product on the way, so other products may lie lower, and the barrier to it wasn't calculated. In that functional it lies at -1.73 eV from the clean slab and the free adsorbate.", "series": ["Core levels of the products of the adsorption of single atoms on α-cristobalite SiO₂(101) with 4.9 single silanols per nm², changing the element", "Core levels of the products of the adsorption of NHx on α-cristobalite SiO₂(101) with 4.9 single silanols per nm², changing the number of H", "Core levels of the products of the adsorption of N on hydroxylated crystalline oxides, changing the oxide", "Core levels of the products of the adsorption of N on hydroxylated SiO₂, changing its form and face", "Core levels of the products of the adsorption of N on the metals, nitrides and oxides that meet in selective deposition, changing the surface", "Core levels of the products of the adsorption of N on α-cristobalite SiO₂(101), changing how the surface is ended"], "slab": "The slab was cut from the bulk crystal, with two sheets of tetrahedra. Its lowest layers are held at the bulk's places, and their cut bonds are capped with H. Its top was annealed with the learned potential PET-MAD-S 1.6, and r²SCAN+rVV10 then chose among several forms. Here its cell has 64 O, 32 Si, 16 H and N in all, on 1.63 nm², which makes 0.61 of the added species per nm².", "definition": "A binding energy is the energy that takes one electron out of that atom's core shell, with the other electrons relaxed and the nuclei held, as in the main line of an X-ray photoelectron spectrum (XPS). It counts from the clean face's vacuum level, with the substrate's own lines held where they are on the clean face, as spectra are aligned in practice. A measured spectrum counts from the sample's Fermi level, and so lies several eV lower, so it's the distances between the lines here, the substrate's included, that compare with one. A shift is this line less the other, so that a positive one is a higher binding energy. Its initial-state part is the change in the depth of the shell's Kohn–Sham level without a hole, and its final-state part is the rest, which is negative where the hole is better screened. Satellites, multiplets and vibrations are left out.", "method": "Plane-wave PAW DFT in VASP 6.6.1, in r²SCAN, HSE06 and PBEsol, all on that one structure, with a cutoff of 450 eV, real-space projectors, Gaussian smearing of 0.05 eV, the Γ point, and the Coulomb kernel cut off across the vacuum. The PAW files are O, Si_GW, H and N_GW. Each energy is the difference of two self-consistent total energies, with and without the hole (ΔSCF). The hole is spherical and has no spin, and the rest of the core is frozen. The runs are spin-polarised, with the total moment held at 1 μB. The electron leaves the slab. Our own classical correction turns the thin slab, with a hole in every cell, into a thick solid with one hole. It treats the hole as a charge in a layered dielectric (after Komsa and Pasquarello, Phys. Rev. Lett. 110, 095505, 2013), whose permittivity is the slab's own answer to a field in r²SCAN. With a hole the bands' fillings are held, with few or no empty bands, so VASP's warnings of too few bands and of their order are expected. The energy is minimised until a step gains under 3 meV, or for at most 21 steps (twice, if those still gain over 30), in PBEsol from the ground state's orbitals, and then in each other functional from the last one's. That aims at the state which grows out of the ground state, though where the hole pulls an empty level down, electrons can drift into it. Charges are Bader's, from critic2, and count the hole's own. They're only a rough guide to a shift, since a hole makes its atom's basin swell, and the border between two atoms of one element moves easily. So a species' gain of Bader electrons overstates what the hole draws from the slab, most of all where its atom is bonded to the surface. A bond here is a distance within about 0.4 Å of the sum of two covalent radii.", "scale": "The calculation gives only differences, so each functional is made to match one measured line of each element, which no shift depends on: N 1s at 405.52 eV in NH3 gas (as given by Jana and Herbert, 2023); O 1s at 539.9 eV in H2O gas (as given by Ozaki et al., 2016); Si 2p3/2 at 107.1 eV in SiH4 gas (our estimate from the 107.3 eV that Ozaki et al., 2016 give for Si 2p, which we take for the doublet's centre).", "known_errors": "Our lab check was on OH, water and small molecules on oxides, half of them on TiO₂. r²SCAN missed 14 measured shifts between two lines of one element in one sample by 0.30 eV on average, or 11% of their mean size (HSE06 by 0.31 eV and PBEsol by 0.29 eV), and by 1.1 at most, and had the right sign in 14 of the 14 of 0.2 eV or more. It missed 4 distances between lines of unlike elements by 0.34 eV on average, or 0.16% (HSE06 by 0.26 eV and PBEsol by 0.53 eV), and by 0.5 at most. That met our own marks. It had no case like this one, with such a species on this sort of substrate, so these values' errors may be larger. On the molecules by which we chose the PAW files, r²SCAN's shifts differed on average from those of all-electron PySCF, whose whole core relaxes, by 0.04 eV for N (1%; 8 molecules; 0.02 eV in the final-state part alone), 0.03 eV for O (2%; 8 molecules; 0.05 eV in the final-state part alone) and 0.18 eV for Si (7%; 6 molecules; 0.11 eV in the final-state part alone). In tests on a few insulators and semiconductors, a line moved by 0.03 eV on average and 0.16 at most with the holes twice as far apart, at the same coverage (21 holes, in PBEsol); by 0.03 eV on average and 0.10 at most with a thicker slab (9 holes, in PBEsol); by 0.01 eV on average and 0.08 at most with a finer k-mesh (15 holes, in PBEsol); by 0.03 eV on average and 0.13 at most with a cutoff of 600 eV and exact projectors (9 holes, in r²SCAN). Between our thin slabs of one compound, the distance of the substrate's own lines from each other varies by up to about 0.4 eV (0.7 in SrTiO₃). No shift of a surface species from a free molecule was checked against measurements, and such a one also has the error of the face's vacuum level. The lines are for this coverage, and include the field of the species in the other cells. In three PBEsol tests outside metals, a quarter of the coverage moved a line by 0.14 to 0.37 eV, or 14 to 27% of the species' change to the vacuum level. A line also depends on its structure: bonds 0.02 Å shorter moved one molecule's Hf 4f by 0.22 eV.", "substrate": {"about": "Its own lines are of a hole on one atom near the clean slab's middle, which is only 4 Å under its outermost atoms, moved by their initial-state shifts to the mean of that element's atoms there.", "binding_energy_eV": {"Si 2p3/2": {"r²SCAN": 108.64, "HSE06": 108.69, "PBEsol": 108.4}, "O 1s": {"r²SCAN": 537.97, "HSE06": 537.95, "PBEsol": 537.94}}, "electronic_permittivity_in_the_slab's_middle_in_r²SCAN": 2.2, "change_of_the_vacuum_level_from_the_clean_face's_in_r²SCAN_eV": -0.08}, "lines": [{"line": "N 1s", "atom": "N1", "which_is": "N in NH, bonded to H, and to O of the surface", "atoms_like_it_with_itself": 1, "bond_lengths_ang": {"H": [1.02], "surface O": [1.36]}, "hydrogen_bonds": ["accepted from O, 1.77 Å from the H"], "height_over_the_clean_face's_outermost_heavy_atom_ang": 0.5, "rerun": "One of its first runs failed, stalled or didn't settle. So r²SCAN and HSE06 were run again from r²SCAN's own ground state, and those are the values here. PBEsol's correction for the images takes the new dipole too. At first r²SCAN gave 406.89 eV.", "doubt": "Its energy was slow to settle, probably as electrons drifted into a level that the hole pulls down. So every functional's value may include some or all of that transfer, and a measured line may be split, or lie higher. The atom has a moment, so its measured line is split by the hole's spin, and this is only about the mean of those parts.", "binding_energy_eV": {"r²SCAN": 406.78, "HSE06": 407.03, "PBEsol": 406.75}, "shifts": [{"from": "free NH3's N bonded to 3 H", "eV": {"r²SCAN": 1.26, "HSE06": 1.51, "PBEsol": 1.23}, "initial-state_part_in_r²SCAN_eV": 3.14, "final-state_part_in_r²SCAN_eV": -1.88}], "in_r²SCAN": {"bader_charge_without_and_with_the_hole_e": [-0.24, -0.42], "species'_gain_of_bader_electrons_with_the_hole": 0.88, "moment_without_and_with_the_hole_muB": [0.56, 0.26], "correction_for_the_hole's_images_already_included_eV": 2.0}}, {"line": "O 1s", "atom": "O2", "which_is": "surface O bonded to Si, and to N of the species", "atoms_like_it_with_itself": 1, "bond_lengths_ang": {"Si": [1.67], "species N": [1.36]}, "height_over_the_clean_face's_outermost_heavy_atom_ang": 0.1, "binding_energy_eV": {"r²SCAN": 539.63, "HSE06": 539.66, "PBEsol": 539.73}, "shifts": [{"from": "the substrate's own line", "eV": {"r²SCAN": 1.66, "HSE06": 1.7, "PBEsol": 1.79}, "initial-state_part_in_r²SCAN_eV": 1.6, "final-state_part_in_r²SCAN_eV": 0.06}], "in_r²SCAN": {"bader_charge_without_and_with_the_hole_e": [-0.94, -0.54], "moment_without_and_with_the_hole_muB": [0.16, 0.05], "correction_for_the_hole's_images_already_included_eV": 2.04}}], "agreement_of_the_functionals": {"shifts_whose_sign_they_agree_on": 2, "shifts_whose_sign_they_disagree_on": 0, "their_mean_span": "0.20 eV, or 14% of the shifts' mean size"}, "clean_face's_top_atoms'_binding_energies_in_r²SCAN_eV": ["O bonded to H and Si, 0.3 Å deep: 538.52", "O bonded to 2 Si, 1.3 Å deep: 538.13", "O bonded to 2 Si, 1.9 Å deep: 538.04", "O bonded to 2 Si, 2.9 Å deep: 537.98"], "structure": {"about": "In Å, with z along the outward normal. The atoms with lines are numbered, and the rest of the species and the slab's nearest atoms follow.", "cell_ang": [[12.857, 0.0, 0.0], [-2.052, 12.692, 0.0], [0.0, 0.0, 20.0]], "atoms": ["N1 0.00 0.00 0.00", "O2 1.14 0.63 -0.39", "H 0.31 -0.57 0.79", "Si 1.15 1.28 -1.93", "H -1.68 0.26 -0.50", "O 2.37 2.31 -1.86", "O 1.34 0.11 -3.02", "O -0.26 2.01 -2.23", "O -2.59 0.35 -0.88", "O 1.22 -2.98 -0.76", "H 2.13 -2.87 -0.46", "O 3.52 -1.08 -2.26", "O -1.89 -1.78 -2.36"]}, "run_times": ["the ground state of a slab in VASP, in PBEsol and then r²SCAN and then HSE06, with its answer to a field (113 atoms): 1,947 s on 16 vCPUs (Intel Xeon).", "a core hole of a slab in VASP, in PBEsol and then r²SCAN and then HSE06, 2 runs (113 atoms): 1,254 to 1,698 s each on 16 vCPUs (AMD EPYC, Intel Xeon).", "a core hole of a slab in VASP, in r²SCAN and then HSE06 (113 atoms): 2,048 s on 16 vCPUs (AMD EPYC)."]}